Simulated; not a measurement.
{"material": "amorphous Tm₀.₈Si₀.₂O₁.₃₇N₀.₁₅ on 4H-SiC", "family": "amorphous insulators on GaN and silicon carbide", "design": {"channel": "4H-SiC", "host": "Tm", "guest": "Si", "share": 0.2, "nitrogen": 0.1}, "what": "one cell of amorphous Tm₀.₈Si₀.₂O₁.₃₇N₀.₁₅", "formula": "Tm32N6O55Si8", "method": "Quenched from the melt with the learned potential PET-MAD, which also gave the vibrations, and relaxed with its cell in r²SCAN (our DFT code). The gap with vibrations is from one snapshot, so its difference from the gap at rest is noisy. A gap is at Γ. It passes over one filled level for every 20 anions, and up to as many empty ones that are spread over fewer than ten atoms. The optical permittivity is from r²SCAN in VASP.", "check_against_measurements": {"summary": "Barriers for holes were compared with 18 photoemission values from three groups, mostly of simple oxides on GaN. A change of insulator within one group's values was 0.63 eV off, against 1.03 eV for predicting no change, but among the metal oxides alone it was hardly better than predicting no change. Barriers for electrons failed the same check (1.6 eV off, no better than no change), and oxynitrides, the interface's own dipole and the other properties are unchecked.", "properties": {"barrier for holes": {"bar": "missed, with an error in a change of 0.63 eV, where 0.5 was allowed and predicting no change gives 1.03", "least_change_taken_as_resolved": "0.65 eV"}}, "failed": {"barrier for electrons": "an error in a change of 1.63 eV, against a bar of 0.50 and 1.60 for predicting no change"}}, "known_limit": "Against 12 measured cases on GaN and SiC, ten of this method's conduction edges were within about 0.8 eV, as often high as low. MgO's was about 3 eV too low, and that of an oxide of Al and Ti 1.5 eV too high. So a change in the barrier for electrons between insulators was no better than predicting none. Where our DFT code holds a lanthanide's 4f shell in the core, it uses pslibrary's PAW files with an added f projector. That projector was set by agreement with VASP, so a repeat in VASP isn't wholly independent.", "caveats": ["The learned potential treated Tm as Lu. DFT has Tm with its 4f shell in the core, so the edges leave out any 4f levels.", "By our own rule, a cell is partly crystallised if its cations' strongest Bragg peak is over half a perfect crystal's. Glassy ones have 0.15 to 0.4 of it, and some lie between.", "The hybrid's gaps of these glasses can miss those of real films by about 2 eV either way. Silica's is 9.9 eV against a measured 8.9 (Afanas'ev and Stesmans, 2000), and MgO's barriers on GaN are 2.3 eV for holes and 0.1 for electrons, against a measured 1.2 and 2.8 (Supardan and colleagues, 2019)."], "quench_ps": 14.4, "partly_crystallised": false, "density_g_cm3": 7.666, "optical_permittivity_zz": 3.588, "gap_ev": {"r2scan": 3.348, "hse06": 4.246, "dielectric_dependent_pbe0": 5.222, "dielectric_dependent_pbe0_with_vibrations": 5.168}, "cations": {"Si": {"anions_around": 4.0, "median_bond_angstrom": 1.642}, "Tm": {"anions_around": 6.156, "median_bond_angstrom": 2.261}}, "largest_force_left_ev_angstrom": 0.015, "structure_from_learned_potential": {"lattice_angstrom": [[11.22, 0.0, 0.0], [0.0, 11.22, 0.0], [0.0, 0.0, 11.22]], "sites_fractional": [["Si", 0.2767, 0.8245, 0.5962], ["Tm", 0.3644, 0.6193, 0.7738], ["O", 0.782, 0.4854, 0.1193], ["Tm", 0.6594, 0.4854, 0.792], ["Tm", 0.3235, 0.5943, 0.4283], ["O", 0.7223, 0.6226, 0.9289], ["O", 0.2447, 0.6505, 0.028], ["Tm", 0.1071, 0.3108, 0.1258], ["O", 0.9674, 0.4579, 0.2801], ["O", 0.7503, 0.9844, 0.5048], ["Si", 0.7917, 0.9718, 0.8692], ["N", 0.1937, 0.1363, 0.0713], ["O", 0.4179, 0.8057, 0.6262], ["Tm", 0.4081, 0.3479, 0.9239], ["Tm", 0.3753, 0.7916, 0.0727], ["Tm", 0.3521, 0.9462, 0.8056], ["Tm", 0.8388, 0.6182, 0.2539], ["Tm", 0.6598, 0.0969, 0.3565], ["O", 0.5592, 0.7493, 0.0807], ["O", 0.5015, 0.0503, 0.66], ["Tm", 0.5871, 0.8147, 0.2821], ["O", 0.7585, 0.1082, 0.9128], ["O", 0.4279, 0.2023, 0.0761], ["O", 0.4001, 0.9838, 0.0183], ["O", 0.9824, 0.9615, 0.3411], ["Tm", 0.8696, 0.8269, 0.4657], ["O", 0.513, 0.5239, 0.4351], ["N", 0.2273, 0.7915, 0.4553], ["Si", 0.7386, 0.6706, 0.6243], ["O", 0.0768, 0.1577, 0.5412], ["Tm", 0.1575, 0.3165, 0.4485], ["Tm", 0.4255, 0.298, 0.2468], ["N", 0.5002, 0.514, 0.9007], ["Tm", 0.886, 0.2555, 0.876], ["Tm", 0.5977, 0.8876, 0.5953], ["O", 0.2039, 0.8505, 0.1944], ["O", 0.9284, 0.9637, 0.8288], ["O", 0.2087, 0.7408, 0.6949], ["N", 0.2506, 0.9769, 0.63], ["Tm", 0.8899, 0.1028, 0.555], ["Tm", 0.609, 0.1224, 0.0528], ["O", 0.6631, 0.9849, 0.1956], ["O", 0.0095, 0.9565, 0.0812], ["O", 0.9829, 0.9265, 0.5883], ["Tm", 0.0799, 0.0519, 0.934], ["O", 0.2765, 0.9952, 0.349], ["O", 0.7236, 0.4377, 0.3665], ["O", 0.8626, 0.7372, 0.656], ["O", 0.8318, 0.4258, 0.8498], ["O", 0.5796, 0.2561, 0.8999], ["Tm", 0.0874, 0.7764, 0.0364], ["O", 0.6007, 0.3369, 0.6494], ["Tm", 0.1195, 0.9803, 0.4803], ["Tm", 0.6274, 0.1696, 0.7425], ["O", 0.7592, 0.8871, 0.9811], ["O", 0.5001, 0.2066, 0.4], ["Tm", 0.8202, 0.3258, 0.2226], ["O", 0.5351, 0.4412, 0.2133], ["O", 0.4269, 0.7837, 0.8756], ["Tm", 0.3997, 0.07, 0.4981], ["O", 0.9319, 0.2572, 0.072], ["O", 0.0763, 0.4802, 0.0228], ["O", 0.643, 0.6276, 0.2631], ["O", 0.2581, 0.4795, 0.861], ["O", 0.5318, 0.9512, 0.4214], ["O", 0.1209, 0.2218, 0.293], ["O", 0.3588, 0.5258, 0.6074], ["Si", 0.2152, 0.5111, 0.9961], ["Tm", 0.7847, 0.3627, 0.541], ["Tm", 0.8445, 0.8999, 0.1558], ["Tm", 0.1977, 0.1638, 0.6993], ["O", 0.809, 0.2132, 0.6836], ["O", 0.9347, 0.6386, 0.4221], ["O", 0.0513, 0.198, 0.8152], ["O", 0.6285, 0.6914, 0.7187], ["N", 0.3175, 0.1428, 0.8576], ["O", 0.0055, 0.6948, 0.8882], ["O", 0.9723, 0.4052, 0.5067], ["O", 0.3262, 0.3908, 0.3747], ["O", 0.8085, 0.2113, 0.4131], ["Tm", 0.6039, 0.5594, 0.0681], ["Si", 0.2854, 0.8428, 0.3213], ["Si", 0.6021, 0.5059, 0.3271], ["Tm", 0.4457, 0.3716, 0.5394], ["O", 0.66, 0.2238, 0.1952], ["O", 0.3049, 0.2414, 0.5658], ["O", 0.785, 0.8002, 0.2968], ["O", 0.6862, 0.9393, 0.7734], ["N", 0.3983, 0.7548, 0.2805], ["O", 0.9253, 0.7153, 0.1185], ["Tm", 0.8981, 0.5606, 0.9695], ["Si", 0.0044, 0.5128, 0.4132], ["O", 0.6918, 0.7396, 0.505], ["Si", 0.3275, 0.1134, 0.0073], ["Tm", 0.621, 0.7751, 0.8946], ["Tm", 0.0256, 0.8074, 0.743], ["Tm", 0.1215, 0.0348, 0.2197], ["O", 0.1467, 0.5208, 0.4221], ["O", 0.2858, 0.4079, 0.0785], ["O", 0.7513, 0.5291, 0.6205], ["O", 0.1748, 0.8968, 0.8926]]}, "structure_after_r2scan": {"lattice_angstrom": [[11.418, 0.025, -0.196], [0.025, 11.17, -0.178], [-0.196, -0.178, 11.206]], "sites_fractional": [["Si", 0.2876, 0.8295, 0.594], ["Tm", 0.3577, 0.606, 0.7846], ["O", 0.7859, 0.48, 0.1152], ["Tm", 0.6562, 0.5002, 0.7816], ["Tm", 0.326, 0.592, 0.4307], ["O", 0.7182, 0.6308, 0.9339], ["O", 0.2418, 0.6427, 0.0156], ["Tm", 0.1075, 0.3153, 0.1352], ["O", 0.9746, 0.4586, 0.2823], ["O", 0.7538, 0.9908, 0.503], ["Si", 0.7886, 0.9818, 0.871], ["N", 0.1967, 0.1384, 0.0837], ["O", 0.4276, 0.8171, 0.6199], ["Tm", 0.4087, 0.3327, 0.925], ["Tm", 0.3736, 0.7783, 0.0787], ["Tm", 0.3229, 0.9245, 0.8214], ["Tm", 0.8393, 0.6151, 0.2531], ["Tm", 0.6575, 0.1024, 0.3566], ["O", 0.5582, 0.7471, 0.0839], ["O", 0.5212, 0.0775, 0.6315], ["Tm", 0.59, 0.8123, 0.2855], ["O", 0.7689, 0.1242, 0.9065], ["O", 0.4325, 0.1895, 0.0812], ["O", 0.3791, 0.9669, 0.0277], ["O", 0.9762, 0.9625, 0.3394], ["Tm", 0.8653, 0.83, 0.4687], ["O", 0.5143, 0.5121, 0.4264], ["N", 0.2322, 0.7881, 0.4553], ["Si", 0.7355, 0.6802, 0.6214], ["O", 0.0836, 0.1562, 0.5402], ["Tm", 0.1561, 0.3186, 0.456], ["Tm", 0.4107, 0.3064, 0.2408], ["N", 0.4995, 0.5031, 0.8957], ["Tm", 0.8945, 0.2648, 0.8686], ["Tm", 0.597, 0.9016, 0.592], ["O", 0.1994, 0.8398, 0.1958], ["O", 0.9211, 0.9571, 0.8356], ["O", 0.2246, 0.7561, 0.7016], ["N", 0.2585, 0.9813, 0.6289], ["Tm", 0.8974, 0.1076, 0.5506], ["Tm", 0.6171, 0.1118, 0.0489], ["O", 0.6629, 0.98, 0.2037], ["O", 0.0075, 0.9566, 0.0844], ["O", 0.9877, 0.9273, 0.5909], ["Tm", 0.0744, 0.0581, 0.9398], ["O", 0.2739, 0.9892, 0.3491], ["O", 0.7279, 0.4346, 0.3611], ["O", 0.8591, 0.7458, 0.6534], ["O", 0.8226, 0.4311, 0.8432], ["O", 0.5646, 0.2314, 0.8986], ["Tm", 0.082, 0.7752, 0.039], ["O", 0.6093, 0.3452, 0.6487], ["Tm", 0.1197, 0.9734, 0.4823], ["Tm", 0.639, 0.1762, 0.739], ["O", 0.7443, 0.9151, 0.9891], ["O", 0.4943, 0.2153, 0.3907], ["Tm", 0.8287, 0.3203, 0.2221], ["O", 0.5376, 0.4317, 0.2042], ["O", 0.4243, 0.7733, 0.8801], ["Tm", 0.3991, 0.0768, 0.4885], ["O", 0.9432, 0.2523, 0.0674], ["O", 0.0742, 0.4748, 0.0155], ["O", 0.6437, 0.6212, 0.263], ["O", 0.255, 0.4599, 0.8579], ["O", 0.5322, 0.9579, 0.4142], ["O", 0.1127, 0.2224, 0.2983], ["O", 0.3688, 0.5288, 0.6084], ["Si", 0.2113, 0.5003, 0.9906], ["Tm", 0.7892, 0.3677, 0.5412], ["Tm", 0.8474, 0.9038, 0.1676], ["Tm", 0.2048, 0.1635, 0.702], ["O", 0.8178, 0.2211, 0.6779], ["O", 0.9358, 0.6419, 0.4244], ["O", 0.0519, 0.1921, 0.8088], ["O", 0.6351, 0.7001, 0.7213], ["N", 0.3086, 0.1286, 0.8684], ["O", 0.0009, 0.6909, 0.8844], ["O", 0.9733, 0.411, 0.5099], ["O", 0.316, 0.393, 0.3744], ["O", 0.8128, 0.2144, 0.4111], ["Tm", 0.6075, 0.5557, 0.065], ["Si", 0.2852, 0.8361, 0.3218], ["Si", 0.6046, 0.4983, 0.3218], ["Tm", 0.4517, 0.3686, 0.5381], ["O", 0.6791, 0.2147, 0.1881], ["O", 0.3077, 0.2479, 0.5703], ["O", 0.7851, 0.7955, 0.2958], ["O", 0.6809, 0.9509, 0.7746], ["N", 0.3991, 0.7506, 0.282], ["O", 0.9226, 0.7151, 0.1177], ["Tm", 0.8936, 0.5648, 0.9679], ["Si", 0.0075, 0.5167, 0.419], ["O", 0.6869, 0.748, 0.5022], ["Si", 0.3243, 0.1047, 0.0179], ["Tm", 0.6156, 0.7839, 0.9], ["Tm", 0.0242, 0.8082, 0.7455], ["Tm", 0.1214, 0.0348, 0.2243], ["O", 0.147, 0.5256, 0.4373], ["O", 0.284, 0.4042, 0.0795], ["O", 0.7488, 0.5384, 0.612], ["O", 0.154, 0.892, 0.894]]}, "run_times": ["r²SCAN and HSE06 on the channel's crystal in our DFT code (8 atoms): 8 s on 16 vCPUs (Intel Xeon).", "melt, quench and vibrations of the glass with PET-MAD, 6 runs (101 atoms): 1,904 to 4,899 s each on 4 vCPUs (AMD EPYC).", "r²SCAN relaxation of the glass in our DFT code, 6 runs (101 atoms): 427 to 853 s each on 16 vCPUs (Intel Xeon).", "levels of the glass in our DFT code, once with HSE06 and twice with dielectric-dependent PBE0, 6 runs (101 atoms): 303 to 418 s each on 16 vCPUs (Intel Xeon).", "melt and quench of the insulator on the channel with PET-MAD, 10 runs (278 atoms): 1,400 to 1,876 s each on 16 vCPUs (AMD EPYC).", "r²SCAN relaxation of the stack in our DFT code, 10 runs (374 atoms): 237 to 571 s each on 16 vCPUs (Intel Xeon)."]}